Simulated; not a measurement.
{"formula": "CuZn2InSe4", "space_group": "I-42m", "property": "piezoelectric response", "method": {"name": "r²SCAN, from the Berry phases and stresses of strained cells, the Born charges and the vibrations at Γ, at 0 K", "program": "dft", "known_error": "In our tests of r²SCAN on three crystals like wurtzite, d₃₃ was 2 to 20% from the measured one, and a soft crystal's coefficients, or those whose electrons' and atoms' parts largely cancel, can be much further off."}, "notes": ["The coefficients are the independent ones of one domain, in Voigt's notation, with x along a and y in the plane of a and b. e is for a held strain, and d for a free crystal.", "The remaining notes are on the crystal's structure and ground state.", "r²SCAN puts Cu's and Ag's filled d levels too high, so such a compound's gap is typically 0.6 to 1.1 eV too narrow, and can close."], "caution": "Some of these results are doubtful; see the notes after them.", "structure": {"cell": {"a": 5.734, "c": 11.498}, "sites": [["Cu", "2a", 0, 0, 0], ["Zn", "4d", 0, 0.5, 0.25], ["In", "2b", 0, 0, 0.5], ["Se", "8i", 0.2356, 0.2356, 0.1284]], "relaxed_in": "r²SCAN", "starting_structure": "a calculated one from the Materials Project"}, "values": {"largest_longitudinal_e_C_per_m2": 0.06, "largest_longitudinal_d_pC_per_N": 0.8, "largest_shear_d_pC_per_N": 2.4, "size_of_hydrostatic_d_pC_per_N": 0.0, "largest_longitudinal_g_mV_m_per_N": 8.5, "largest_thickness_coupling_k2_percent": 0.0, "largest_shear_thickness_coupling_k2_percent": 0.1, "largest_clamped_film_e31f_C_per_m2": 0.09, "largest_harvesting_figure_GPa": 0.1, "e_C_per_m2": {"e14": 0.04, "e36": 0.09}, "d_pC_per_N": {"d14": 0.9, "d36": 2.4}, "elastic_constants_GPa": {"C11": 84.9, "C12": 52.7, "C13": 52.9, "C33": 85.5, "C44": 37.5, "C66": 36.6}}, "ground_state": {"method": "r²SCAN", "program": "dft", "energy_above_hull_meV_per_atom": 5, "magnetic_order": "none"}, "notes_on_the_results": {"notes": ["The longitudinal e is largest in size along (x, y, z) = (0.58, 0.58, 0.58), at +0.06 C/m². Of that, −0.77 comes from the electrons with the atoms held, and +0.83 from the atoms' shifts.", "A plate's most nearly longitudinal thickness vibration has a coupling k² of under 0.1%, however the plate is cut. A shear thickness vibration's k² is up to 0.1%, with the normal along (x, y, z) = (0.71, 0.00, 0.70).", "In a film that its substrate holds in the plane, the transverse coefficient e₃₁,f, which is the charge on its faces for a stretch in the plane, is up to 0.09 C/m² in size, with the film's normal along c. The harvesting figure e₃₁,f²/ε is up to 0.1 GPa, with the normal along c, where the film's relative permittivity is 11.2.", "In size, the largest longitudinal d is 0.8 pC/N, along (x, y, z) = (0.58, 0.58, 0.58). The largest voltage coefficient g of a plate with electrodes on its faces, which is d over the free crystal's permittivity, both along its normal, is 8.5 mV m/N, along (x, y, z) = (0.58, 0.58, 0.57). The largest shear coefficient of any cut is 2.4 pC/N in size, with the field along c, and the shear in the plane normal to the field. The crystal isn't polar, so an equal pressure on all sides gives no polarisation.", "No total e here reaches 0.1 C/m², and two programs' values can differ by 0.02 C/m², so e and the figures that follow from it are rough."]}, "run_times": {"this_property": ["r²SCAN DFPT Γ-point phonons, permittivity and Born charges with their ground state (8 atoms, 200 k-points, 2,880-point k-mesh for the field's response in a reduced basis): 23 min on 32 vCPUs (AMD EPYC).", "r²SCAN single point with Berry-phase polarisation, 3 runs (8 atoms, 8×8×8 k-mesh): 80 s to 1.7 min each on 4 vCPUs (AMD EPYC), summing to 4.8 min.", "r²SCAN single point with Berry-phase polarisation, 2 runs (8 atoms, 8×8×8 k-mesh): 41 to 48 s each on 16 vCPUs (AMD EPYC).", "Together these used 13 vCPU-hours."]}}